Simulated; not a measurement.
{"formula": "Fe3GaSn2", "space_group": "P6/mmm", "property": "electric field gradients and quadrupole couplings", "method": {"name": "r²SCAN", "program": "dft", "known_error": "In our tests on 74 crystals, none a known magnet or with a U, 83 quadrupole couplings lay typically 10% from the measured ones, but small ones can be far off, and in four salts with nearly degenerate d orbitals Fe's Mössbauer splittings were mostly 1.6 to 3 times too large."}, "notes": ["The gradients are for atoms at rest. Vzz is the tensor's principal value of largest size. A coupling is the size of eQVzz/h, for the isotope's tabulated quadrupole moment Q (Stone, IAEA, INDC(NDS)-0833, 2021).", "Spin–orbit coupling is left out, which can move the gradients at and beside Sn. In our tests it moved some heavy elements' by next to nothing, and Bi's in Bi₂Se₃ by over half.", "The gradients are those of the magnetic state, whose order, uneven filling of the orbitals or slight distortion can give a site a gradient or an asymmetry that the structure's symmetry forbids. Where it makes a site's atoms differ, the largest is given. An NQR line leaves out the hyperfine field of that order, which would split it.", "The remaining notes are on the crystal's structure and ground state.", "r²SCAN puts the magnetic metals Cr, Fe and Co too low in energy beside many of their compounds, so one that has been made can seem unstable, most of all where that element is among its competing phases. r²SCAN puts grey tin, the reference for Sn, about 0.1 eV per atom too far below white tin, the metal (against the real difference in Mehl et al., arXiv:2010.07168). So a metal's formation energy can be about 0.1 eV too high for each Sn atom, as our fit to measured intermetallics also finds, with a wide scatter. That changes its energy above the hull only where elemental Sn is a competing phase.", "r²SCAN can give a metal moments that are too large, or that the real one lacks, and can choose the wrong order."], "caution": "Some of these results are doubtful; see the notes after them.", "values": {"sites": {"Fe": {"Vzz_1e21_V_per_m2": 4.86, "asymmetry": 0.94}, "Ga": {"Vzz_1e21_V_per_m2": 20.7, "asymmetry": 0.0, "Vzz_axis": "along c", "isotope": "69Ga", "quadrupole_coupling_size_MHz": 85.5, "highest_NQR_line_MHz": 42.7}, "Sn": {"Vzz_1e21_V_per_m2": -21.5, "asymmetry": 0.0}}}, "structure": {"cell": {"a": 5.132, "c": 4.511}, "sites": [["Fe", "3f", 0.5, 0, 0], ["Ga", "1a", 0, 0, 0], ["Sn", "2d", "1/3", "2/3", 0.5]], "relaxed_in": "r²SCAN", "starting_structure": "a calculated one, made by putting other elements into a structure from the Materials Project or the Crystallography Open Database and relaxing it with the learned potential PET-OMat"}, "ground_state": {"method": "r²SCAN", "program": "dft", "energy_above_hull_meV_per_atom": 86, "magnetic_order": "antiferromagnetic"}, "notes_on_the_results": {"notes": ["By Löwdin's projections, Ga's p orbital along the axis of Vzz holds 0.44 electrons, and the two across it 0.93 each on average. These counts move charge from anions to cations, so they compare only between sites with like neighbours, and to about 0.03 electron. In our tests such counts followed large changes of a gradient, but not always those of about 10%.", "At Fe and Sn, a coarser mesh of k-points may change the gradient by up to a quarter, or by 0.04 × 10²¹ V/m² where it is small.", "Where the asymmetry is near 1, Vzz's sign and axis say little."]}, "run_times": {"this_property": ["r²SCAN single point with electric field gradients, 2 runs (12 atoms, spin-polarised): 13 s (600 k-points) and 20 s (1,029 k-points) on 16 vCPUs (AMD EPYC).", "r²SCAN single point (12 atoms, 600 k-points, spin-polarised): 23 s on 16 vCPUs (AMD EPYC).", "Together these used 15 vCPU-minutes."]}}